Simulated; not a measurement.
{"formula": "C7H11MnN2O4P", "space_group": "P2_1", "property": "magnetocrystalline anisotropy and orbital moments", "method": {"name": "r²SCAN with spin–orbit coupling, in the projected form, by second variation, without the spins' canting", "program": "dft", "known_error": "On insulators with first-row d³ or high-spin d⁵ ions in our tests, it missed the measured anisotropy by up to 0.35 meV per magnetic atom. On eight of those in the DFT code, second variation missed by up to 0.13 meV, which was half of that crystal's measured value, and gave the wrong sign for one with a tiny anisotropy. r²SCAN has no unique form for spins that can tilt. On 60 random magnets with small cells, in the DFT code but with older PAW data and coarser k-meshes, the spin–orbit part in its multicollinear form, which we trust less, differed from the projected form's by a median of 21%, and had the other sign for 6."}, "notes": ["These values belong to the calculated collinear order, which may well not be the real one, and another order would have others.", "The anisotropy is for 0 K, and includes the dipolar energy.", "The remaining notes are on the crystal's structure and ground state.", "Without a U, the gap in r²SCAN+rVV10 of a compound with moments on an open d shell can be several times too narrow.", "r²SCAN+rVV10 can choose the wrong magnetic order, or give one to a crystal that really has none."], "caution": "Some of these results are doubtful; see the notes after them.", "structure": {"cell": {"a": 5.071, "b": 10.105, "c": 9.32, "beta": 90.96}, "sites": [["N", "2a", 0.0185, 0, 0.1892], ["N", "2a", 0.2252, 0.7262, 0.7182], ["H", "2a", 0.0498, 0.5936, 0.3987], ["H", "2a", 0.0177, 0.9752, 0.8705], ["H", "2a", 0.1228, 0.3099, 0.7424], ["H", "2a", 0.1616, 0.9868, 0.4063], ["H", "2a", 0.1709, 0.9521, 0.1411], ["H", "2a", 0.2775, 0.0517, 0.9056], ["H", "2a", 0.2872, 0.1173, 0.3001], ["H", "2a", 0.3385, 0.4464, 0.7179], ["H", "2a", 0.3576, 0.3846, 0.4984], ["H", "2a", 0.4087, 0.7408, 0.3165], ["H", "2a", 0.4914, 0.3696, 0.2458], ["Mn", "2a", 0.1377, 0.6698, 0.959], ["C", "2a", 0.0981, 0.6512, 0.6201], ["C", "2a", 0.1102, 0.0599, 0.3235], ["C", "2a", 0.1578, 0.6551, 0.475], ["C", "2a", 0.1936, 0.4031, 0.7897], ["C", "2a", 0.3579, 0.7381, 0.4293], ["C", "2a", 0.4109, 0.8097, 0.6728], ["C", "2a", 0.4854, 0.8175, 0.5305], ["P", "2a", 0.3621, 0.3774, 0.9609], ["O", "2a", 0.0948, 0.0637, 0.868], ["O", "2a", 0.1683, 0.3106, 0.0616], ["O", "2a", 0.3885, 0.7988, 0.0687], ["O", "2a", 0.4275, 0.5186, 0.0111]], "relaxed_in": "r²SCAN+rVV10", "starting_structure": "a measured one from the Crystallography Open Database"}, "values": {"anisotropy_constant_MJ_per_m3": 0.024, "anisotropy_energy_meV_per_magnetic_atom": 0.036, "easy_axis": "[1 0 0.21]", "hard_axis": "b", "direction_is_clear_of_the_known_error": false}, "ground_state": {"method": "r²SCAN+rVV10", "program": "dft", "energy_above_hull_meV_per_atom": 150, "magnetic_order": "antiferromagnetic"}, "notes_on_the_results": {"notes": ["In the calculated order, spins are parallel out to 5.07 Å, and opposed in all of the Mn–Mn pairs at 5.30 Å and in all at 6.29 Å. The real crystal's pattern can be another.", "Spin–orbit coupling is added to the collinear state by second variation. In r²SCAN the spin moments within atomic spheres are Mn ±4.15 μB. Without spin–orbit coupling, and on a rough k-mesh, the gap is about 1.6 eV.", "The easiest direction comes out as [1 0 0.21]. Spins along [2 0 −3] cost 0.0356 meV per magnetic atom more, and along b, the hardest, 0.0369. The barrier between the first two is K = 0.0239 MJ/m³. K is less than semilocal functionals usually miss by in an insulator, so which direction is easier isn't settled.", "In meV per magnetic atom, the energy along [2 0 −3] less that along [1 0 0.21] is made of +0.0161 from spin–orbit coupling in second variation and +0.0195 from the dipolar fields between the atoms (without a sample's shape). Half the change in each element's spin–orbit energy is N −0.0007, H +0.0000, Mn +0.0211, C −0.0001, P +0.0008, O −0.0043. That splits what two elements cause together equally between them, and would add up to the first part if second order were exact.", "Orbital moments projected on orthogonalised (Löwdin) atomic orbitals are all under 0.002 μB.", "The dipolar part is summed over the spin density of the run without spin–orbit coupling. It leaves out each atom's field on itself, taking an atom to be all the points that lie nearest to it. With touching spheres as the atoms, it would be +0.0100 meV per magnetic atom, in place of +0.0195.", "In its projected form, r²SCAN sees the spin density only along the direction that is being tested, so a tilt of the spins away from that direction has no exchange field. Symmetry lets the spins cant when they lie along some of these directions. The projected form leaves out the energy of that canting, which can exceed the whole anisotropy, and reverse its sign. Second variation in the multicollinear form, which includes canting but can also give an ion a false anisotropy, above all one of spin ½, would make the whole energy along [2 0 −3] less that along [1 0 0.21] +0.051 meV per magnetic atom, in place of +0.036.", "The finest k-mesh has 192 points, with a smearing of 0.05 eV. The directions are compared by their free energies at that smearing. The PAW data and the cutoff, of 594 eV, are the defaults of the DFT code.", "The remaining notes are on the crystal's structure and ground state.", "Its volume ends 5% smaller than in the measured structure from which it began. The calculation leaves out thermal and zero-point expansion."]}, "run_times": {"this_property": ["r²SCAN single point (52 atoms, 24 k-points, spin-polarised): 37 s on 8 vCPUs (Intel Xeon).", "NumPy and SciPy, dipolar sum over the spin density: 46 s on 8 vCPUs (Intel Xeon).", "r²SCAN single point with force-theorem magnetic anisotropy, continued from the converged state, 3 runs (52 atoms, 24 k-points, spin-polarised): from 73 s to 6.1 min (192-point k-mesh for the non-self-consistent bands) on 8 vCPUs (Intel Xeon), summing to 12 min.", "Together these used 1.8 vCPU-hours."]}}